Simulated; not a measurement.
{"step": "NiHCl* → NiCl* + H*", "face": "NiAl(110)", "about": "Part of a network of reactions for the thermal atomic layer deposition of NiAl on itself. The slab was cut from the crystal at rev-vdW-DF2's lattice (a = 2.881 Å), and is 6.2 Å thick, with its lowest 50% of atoms held and Al and Ni outermost. In rev-vdW-DF2 it had the lowest surface energy of 8 endings of 5 low-index faces that aren't polar, each in its smallest cell, at chemical potentials midway between those of the film's equilibria with its two neighbouring solids. In rev-vdW-DF2's tests of this slab with Cl, CO and an adatom, a finer k-mesh than the energies' moved an energy of adsorption by up to 0.02 eV (1.2%), a wider cell (where the site was the same) by 0.01 eV (1.1%), and more held layers by 0.04 eV (2.9%), where the percentages are of those energies' mean size.", "method": "Plane-wave PAW DFT in our DFT code. rev-vdW-DF2 made the structures and vibrations, from starts that learned potentials proposed, and r²SCAN+rVV10, optB88-vdW and RPBE are single points on those structures. optB88-vdW is close kin to rev-vdW-DF2, so their agreement shows little, and RPBE has no dispersion, so it binds large fragments too weakly. A star marks what is adsorbed. Each fragment is alone in its cell on a clean face, where a film that grows is crowded and rough. Energies are electronic, with no zero-point energy unless they say so. The slab is Al32Ni32, with its lowest 32 atoms held, in a cell of 0.94 nm² by 22.5 Å, with a dipole correction. Its k-mesh is 2×2 shifted for structures and 3×3 for energies, which are extrapolated from a Gaussian smearing of 0.2 eV. Each energy had a search for lower electronic states. rev-vdW-DF2's also tested for a magnet, and the other methods have spin only where it found one. Wavenumbers are with the slab held still, so by the reduced mass the stretch of a bond to one of its atoms is too low, by up to about half where that atom is much the lighter. Reactants and products are each at their lowest found, and apart, from runs that aren't among those timed here. Atoms count as bonded within 1.22 times the sum of their covalent radii plus 0.1 Å, and hollows of different stacking aren't told apart.", "search": "The learned potential PET-MAD began 18 scans and 40 guesses with the bonds half made, and refined the lowest, which it also tried at 24 other places. Another learned potential climbed from 32 copies of the lowest tops. DFT tried 4 of the lowest paths, and a lower one may exist. Moves between sites and conformers are taken to be faster than the step. One calculator jumped between all these structures, which is the likely cause of any warning on its trajectory's energy.", "known_errors": ["Against 15 barriers of small molecules on Ru, Rh, Ir and NiAl, derived from measurements (three are those of functionals that match molecular beams, one of them RPBE), the mean absolute error was 0.41 eV (46% of the mean size) in rev-vdW-DF2, 0.50 (55%) in r²SCAN+rVV10, 0.35 (39%) in optB88-vdW and 0.16 (18%) in RPBE. On average rev-vdW-DF2 put the 7 from the gas 0.56 eV (77%) too low, the 5 splittings on the surface 0.29 eV (31%) too low and the 3 recombinations 0.28 eV (22%) too high. In rev-vdW-DF2, 29 differences between them of over 0.2 eV (0.87 on average) were 58% off, and 86% had the right sign. So rev-vdW-DF2 missed our pass mark (0.2 eV and 25%, with differences under 50% off and 85% right in sign). RPBE met it. Trends between faces are barely tested. No measured case had a halogen, a precursor or a large ligand, or was on Mo or a silicide.", "In all 26 whole reactions that were checked against tabulated enthalpies (of metal halides, carbonyls and RuO₄), all four methods put the way from the gaseous precursor to the film too far uphill, by a mean 1.6 to 1.9 eV a molecule (47% to 57% of the mean size). Their spread doesn't show this error, and how it's shared among the steps is unknown.", "A random 162 steps were searched again on PET-MAD alone, about three times as hard and from another seed. In rev-vdW-DF2 its top was over 0.1 eV lower (about 14% of a typical barrier) in 24, and that much higher in 11. Only 10 of the lower ones were converged saddles that lead to the products, and those were at most 0.5 eV lower.", "As a test of the program alone, VASP made r²SCAN+rVV10 single points on the same structures for 1099 steps of smaller fragments without spin. Its barriers differed from our DFT code's by a mean 0.004 eV (0.6% of their mean size), and by at most 0.03."], "outcome": "The top is a saddle that was converged on DFT's forces, with a negative curvature along its mode. DFT relaxations from its two sides gave the structures before and after it. Those could stop at 0.05 eV/Å, so either may be a shelf and no true minimum.", "top_above_the_reactants_eV": {"rev-vdW-DF2": 0.31, "r²SCAN+rVV10": 0.33, "optB88-vdW": 0.31, "RPBE": 0.31, "range": "0.02 eV, 6% of their mean size (0.02 eV without RPBE)"}, "reaction_energy_eV": {"rev-vdW-DF2": 0.12, "r²SCAN+rVV10": 0.13, "optB88-vdW": 0.13, "RPBE": 0.11, "range": "0.02 eV, 16% of their mean size (0.01 eV without RPBE)", "signs": "agree"}, "rates": {"about": "By transition-state theory, at kT/h over the highest in free energy of the top and the two sides, with no tunnelling, diffusion or count of equivalent paths. Where two fragments meet, a constant is per site, and is to be multiplied by both coverages. The adsorbate's atoms vibrate harmonically on a rigid slab, with imaginary modes and those under 50 cm⁻¹ raised to that, which understates the entropy of what is loosely bound.", "°C": [200, 300, 400], "forward": {"rev-vdW-DF2_zero_point_change_to_the_top_eV": -0.06, "rev-vdW-DF2_prefactor_over_the_top_at_300_°C_per_s": "1.1e+13", "log10_rate_constant_per_s": {"rev-vdW-DF2": [10.4, 10.9, 11.3], "r²SCAN+rVV10": [10.1, 10.7, 11.1], "optB88-vdW": [10.4, 10.9, 11.3], "RPBE": [10.4, 10.9, 11.3], "range": [0.3, 0.2, 0.2], "range_without_RPBE": [0.3, 0.2, 0.2]}}, "backward": {"rev-vdW-DF2_zero_point_change_to_the_top_eV": -0.03, "rev-vdW-DF2_prefactor_over_the_top_at_300_°C_per_s": "9.1e+12", "log10_rate_constant_per_s": {"rev-vdW-DF2": [11.2, 11.5, 11.8], "r²SCAN+rVV10": [11.0, 11.4, 11.7], "optB88-vdW": [11.3, 11.6, 11.9], "RPBE": [11.1, 11.5, 11.7], "range": [0.3, 0.2, 0.2], "range_without_RPBE": [0.3, 0.2, 0.2]}}}, "in_rev-vdW-DF2": {"apart": {"NiHCl*": "Ni to 2 Al and 2 Ni; Cl to 1 Ni; H to 1 Ni", "NiCl*": "Ni to 2 Al and 2 Ni; Cl to 1 Al", "H*": "H to 1 Al and 2 Ni"}, "along_the_path": {"before": {"eV_against_the_top_on_the_structures_mesh": -0.16, "parting_Ni1–H3_Å": 1.59, "bonded": "Ni to 2 Al and 2 Ni; Cl to 1 Al; H to 1 Ni"}, "top": {"eV_against_the_top_on_the_structures_mesh": 0.0, "parting_Ni1–H3_Å": 2.29, "bonded": "Ni to 2 Al and 2 Ni; Cl to 1 Al; H to 1 Ni"}, "after": {"eV_against_the_top_on_the_structures_mesh": -0.2, "parting_Ni1–H3_Å": 3.12, "bonded": "Ni to 2 Al and 2 Ni; Cl to 1 Al; H to 1 Al and 2 Ni"}}, "at_the_top": {"bonds_to_the_slab_Å": {"Ni1–Ni(s)": [2.33, 2.34], "Ni1–Al(s)": [2.41, 2.46], "Cl2–Al(s)": [2.39], "H3–Ni(s)": [1.53]}, "own_bonds_Å": {"Ni1–Cl2": 2.2}, "bader_charge_e": -1.37, "bader_charges_e": {"Ni1": -0.38, "Cl2": -0.67, "H3": -0.32}, "work_function_eV": {"clean": 4.89, "with_it": 5.04}, "d_band_centre_of_the_bonded_atoms_when_clean_eV": -1.53, "largest_move_of_a_slab_atom_Å": 0.3, "wavenumbers_cm-1": "392i 59 108 137 159 183 299 448 1649", "structure_Å": "Ni1 0.00 0.00 1.45; Cl2 1.50 -1.17 2.56; H3 0.85 2.11 1.20; Al(s) -1.62 1.09 0.04; Al(s) 1.70 -1.24 0.18; Ni(s) 1.06 1.35 -0.12; Ni(s) -0.91 -1.43 -0.16"}}, "run_times": ["a search for a fragment's poses with the learned potential PET-MAD (67 atoms): 96 s on 16 vCPUs (AMD EPYC).", "a search for a step's saddles with the learned potential PET-MAD (67 atoms): 306 s on 16 vCPUs (AMD EPYC).", "rev-vdW-DF2 search for a saddle and its ends in our DFT code, with the learned potential PET-MAD choosing the steps, 2 runs (67 atoms): 236 to 500 s each on 16 vCPUs (AMD EPYC).", "rev-vdW-DF2 relaxation of a slab in our DFT code (64 atoms): 23 s on 16 vCPUs (AMD EPYC).", "rev-vdW-DF2 single point on a slab in our DFT code, with a search for lower electronic states, 3 runs (64 to 67 atoms): 11 to 237 s each on 16 vCPUs (AMD EPYC).", "r²SCAN+rVV10 single point on a slab in our DFT code, with a search for lower electronic states, 2 runs (64 to 67 atoms): 71 to 104 s each on 16 vCPUs (AMD EPYC).", "optB88-vdW single point on a slab in our DFT code, with a search for lower electronic states, 2 runs (64 to 67 atoms): 18 to 39 s each on 16 vCPUs (AMD EPYC).", "RPBE single point on a slab in our DFT code, with a search for lower electronic states, 2 runs (64 to 67 atoms): 17 to 29 s each on 16 vCPUs (AMD EPYC).", "searches for saddles and their ends with a learned potential, and not DFT (67 atoms): 24 s on one shared H100.", "rev-vdW-DF2 force constants of an adsorbate by finite differences in our DFT code (67 atoms): 165 s on 16 vCPUs (AMD EPYC)."]}